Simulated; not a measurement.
{"step": "Al(CH3CH(CH2)CH3)F2* → AlF2* + CH3CH(CH2)CH3*", "abbreviations": {"CH3CH(CH2)CH3": "isobutyl, C4H9"}, "face": "RhAl(110)", "about": "Part of a network of reactions for the thermal atomic layer deposition of RhAl on itself. The slab was cut from the crystal at rev-vdW-DF2's lattice (a = 2.990 Å), and is 6.4 Å thick, with its lowest 50% of atoms held and Al and Rh outermost. In rev-vdW-DF2 it had the lowest surface energy of 8 endings of 5 low-index faces that aren't polar, each in its smallest cell, at chemical potentials midway between those of the film's equilibria with its two neighbouring solids. In rev-vdW-DF2's tests of this slab with Cl, CO and an adatom, a finer k-mesh than the energies' moved an energy of adsorption by up to 0.04 eV (2.3%), a wider cell (where the site was the same) by 0.009 eV (0.5%), and more held layers by 0.06 eV (3.7%), where the percentages are of those energies' mean size.", "method": "Plane-wave PAW DFT in our DFT code. rev-vdW-DF2 made the structures and vibrations, from starts that learned potentials proposed, and r²SCAN+rVV10, optB88-vdW and RPBE are single points on those structures. optB88-vdW is close kin to rev-vdW-DF2, so their agreement shows little, and RPBE has no dispersion, so it binds large fragments too weakly. A star marks what is adsorbed. Each fragment is alone in its cell on a clean face, where a film that grows is crowded and rough. Energies are electronic, with no zero-point energy unless they say so. The slab is Al32Rh32, with its lowest 32 atoms held, in a cell of 1.01 nm² by 25 Å, with a dipole correction. Its k-mesh is 2×2 shifted for structures and 3×3 for energies, which are extrapolated from a Gaussian smearing of 0.2 eV. Each energy had a search for lower electronic states. rev-vdW-DF2's also tested for a magnet, and the other methods have spin only where it found one. Wavenumbers are with the slab held still, so by the reduced mass the stretch of a bond to one of its atoms is too low, by up to about half where that atom is much the lighter. Reactants and products are each at their lowest found, and apart, from runs that aren't among those timed here. Free molecules and solids were relaxed in rev-vdW-DF2 too, in cells and meshes of their own, and each method has one cutoff for them and the slab. Atoms count as bonded within 1.22 times the sum of their covalent radii plus 0.1 Å, and hollows of different stacking aren't told apart.", "search": "The learned potential PET-MAD began 18 scans and 40 guesses with the bonds half made, and refined the lowest, which it also tried at 24 other places. Another learned potential climbed from 32 copies of the lowest tops. DFT tried 4 of the lowest paths, and a lower one may exist. Moves between sites and conformers are taken to be faster than the step. One calculator jumped between all these structures, which is the likely cause of any warning on its trajectory's energy.", "known_errors": ["Against 15 barriers of small molecules on Ru, Rh, Ir and NiAl, derived from measurements (three are those of functionals that match molecular beams, one of them RPBE), the mean absolute error was 0.41 eV (46% of the mean size) in rev-vdW-DF2, 0.50 (55%) in r²SCAN+rVV10, 0.35 (39%) in optB88-vdW and 0.16 (18%) in RPBE. On average rev-vdW-DF2 put the 7 from the gas 0.56 eV (77%) too low, the 5 splittings on the surface 0.29 eV (31%) too low and the 3 recombinations 0.28 eV (22%) too high. In rev-vdW-DF2, 29 differences between them of over 0.2 eV (0.87 on average) were 58% off, and 86% had the right sign. So rev-vdW-DF2 missed our pass mark (0.2 eV and 25%, with differences under 50% off and 85% right in sign). RPBE met it. Trends between faces are barely tested. No measured case had a halogen, a precursor or a large ligand, or was on Mo or a silicide.", "In all 26 whole reactions that were checked against tabulated enthalpies (of metal halides, carbonyls and RuO₄), all four methods put the way from the gaseous precursor to the film too far uphill, by a mean 1.6 to 1.9 eV a molecule (47% to 57% of the mean size). Their spread doesn't show this error, and how it's shared among the steps is unknown.", "A random 162 steps were searched again on PET-MAD alone, about three times as hard and from another seed. In rev-vdW-DF2 its top was over 0.1 eV lower (about 14% of a typical barrier) in 24, and that much higher in 11. Only 10 of the lower ones were converged saddles that lead to the products, and those were at most 0.5 eV lower.", "As a test of the program alone, VASP made r²SCAN+rVV10 single points on the same structures for 1099 steps of smaller fragments without spin. Its barriers differed from our DFT code's by a mean 0.004 eV (0.6% of their mean size), and by at most 0.03."], "outcome": "The top is a saddle that was converged on DFT's forces, with a negative curvature along its mode. DFT relaxations from its two sides gave the structures before and after it. Those could stop at 0.05 eV/Å, so either may be a shelf and no true minimum.", "top_above_the_reactants_eV": {"rev-vdW-DF2": 0.39, "r²SCAN+rVV10": 0.33, "optB88-vdW": 0.53, "RPBE": 0.67, "range": "0.34 eV, 71% of their mean size (0.20 eV without RPBE)"}, "top_above_the_free_molecule_eV": {"rev-vdW-DF2": -1.62, "r²SCAN+rVV10": -1.95, "optB88-vdW": -1.61, "RPBE": -0.33, "range": "1.62 eV, 118% of their mean size (0.34 eV without RPBE)", "signs": "agree"}, "reaction_energy_eV": {"rev-vdW-DF2": 0.07, "r²SCAN+rVV10": 0.08, "optB88-vdW": 0.21, "RPBE": 0.22, "range": "0.15 eV, 103% of their mean size (0.14 eV without RPBE)", "signs": "agree"}, "rates": {"about": "By transition-state theory, at kT/h over the highest in free energy of the top and the two sides, with no tunnelling, diffusion or count of equivalent paths. Where two fragments meet, a constant is per site, and is to be multiplied by both coverages. The adsorbate's atoms vibrate harmonically on a rigid slab, with imaginary modes and those under 50 cm⁻¹ raised to that, which understates the entropy of what is loosely bound.", "°C": [200, 300, 400], "forward": {"rev-vdW-DF2_zero_point_change_to_the_top_eV": -0.04, "rev-vdW-DF2_prefactor_over_the_top_at_300_°C_per_s": "4.1e+12", "log10_rate_constant_per_s": {"rev-vdW-DF2": [8.9, 9.5, 10.0], "r²SCAN+rVV10": [9.5, 10.1, 10.5], "optB88-vdW": [7.4, 8.3, 9.0], "RPBE": [5.9, 7.1, 8.0], "range": [3.6, 3.0, 2.5], "range_without_RPBE": [2.1, 1.8, 1.5]}}, "backward": {"rev-vdW-DF2_zero_point_change_to_the_top_eV": 0.0, "rev-vdW-DF2_prefactor_over_the_top_at_300_°C_per_s": "1.0e+12", "log10_rate_constant_per_s": {"rev-vdW-DF2": [8.7, 9.3, 9.7], "r²SCAN+rVV10": [9.4, 9.8, 10.1], "optB88-vdW": [8.6, 9.2, 9.6], "RPBE": [7.3, 8.1, 8.7], "range": [2.1, 1.7, 1.4], "range_without_RPBE": [0.8, 0.6, 0.5]}}, "from_the_gas": {"about": "Of an ideal gas that is trapped at every collision, and then either leaves or takes this step, on 15 sites a nm².", "collisions_per_site_and_s_at_10_Pa": [7300.0, 6600.0, 6100.0], "log10_chance_per_collision": {"rev-vdW-DF2": [0.0, 0.0, 0.0], "r²SCAN+rVV10": [0.0, 0.0, 0.0], "optB88-vdW": [0.0, 0.0, 0.0], "RPBE": [-2.4, -3.0, -3.3], "range": [2.4, 3.0, 3.3], "range_without_RPBE": [0.0, 0.0, 0.0]}}}, "in_rev-vdW-DF2": {"apart": {"Al(CH3CH(CH2)CH3)F2*": "Al to 2 Al and 1 Rh; F to 1 Al (×2)", "AlF2*": "Al to 2 Al and 2 Rh; F to 1 Al", "CH3CH(CH2)CH3*": "C to 1 Rh"}, "along_the_path": {"before": {"eV_against_the_top_on_the_structures_mesh": -0.13, "parting_Al1–C2_Å": 2.2, "bonded": "Al to 2 Al and 2 Rh; C to 1 Rh; F to 1 Al"}, "top": {"eV_against_the_top_on_the_structures_mesh": 0.0, "parting_Al1–C2_Å": 2.93, "bonded": "Al to 2 Al and 2 Rh; C to 1 Rh; F to 1 Al"}, "after": {"eV_against_the_top_on_the_structures_mesh": -0.19, "parting_Al1–C2_Å": 4.07, "bonded": "Al to 2 Al and 2 Rh; C to 1 Al and 1 Rh; F to 1 Al"}}, "at_the_top": {"bonds_to_the_slab_Å": {"Al1–Rh(s)": [2.42, 2.61], "Al1–Al(s)": [2.72, 3.08], "C2–Rh(s)": [2.26], "F16–Al(s)": [1.92]}, "own_bonds_Å": {"C2–C5": 1.54, "C5–C7": 1.53, "C5–C11": 1.52, "Al1–F15": 1.66, "Al1–F16": 1.81}, "bader_charge_e": 0.05, "bader_charges_e": {"Al1": 2.15, "C2": -0.24, "C5": 0.06, "C7": 0.02, "C11": 0.02, "F15": -0.87, "F16": -0.95}, "work_function_eV": {"clean": 5.05, "with_it": 5.06}, "d_band_centre_of_the_bonded_atoms_when_clean_eV": -1.61, "largest_move_of_a_slab_atom_Å": 0.29, "wavenumbers_cm-1": "62i 54 67 75 92 131 145 156 174 189 211 237 248 289 334 358 402 511 514 604 794 810 881 910 942 990 1056 1136 1145 1167 1253 1333 1348 1359 1372 1420 1430 1442 1448 2619 2656 2905 2921 2930 2984 2995 3005 3027", "structure_Å": "Al1 0.00 0.00 1.93; C2 -2.09 -2.05 2.06; H3 -1.26 -2.09 2.79; H4 -2.29 -3.14 1.90; C5 -3.35 -1.50 2.77; H6 -4.20 -1.42 2.04; C7 -3.83 -2.53 3.80; H8 -3.07 -2.68 4.58; H9 -4.04 -3.50 3.34; H10 -4.76 -2.18 4.29; C11 -3.22 -0.12 3.40; H12 -2.93 0.65 2.66; H13 -2.46 -0.12 4.20; H14 -4.18 0.19 3.83; F15 -0.28 0.47 3.50; F16 1.31 -1.24 2.05; Al(s) -2.06 1.17 -0.04; Al(s) 1.52 -1.38 0.14; Rh(s) -1.28 -1.33 0.08; Rh(s) 0.53 1.12 -0.15"}}, "notes": ["No barrier was sought between the gas and its adsorbed state."], "run_times": ["a search for a fragment's poses with the learned potential PET-MAD (80 atoms): 499 s on 16 vCPUs (AMD EPYC).", "a search for a step's saddles with the learned potential PET-MAD (80 atoms): 1,592 s on 16 vCPUs (Intel Xeon).", "rev-vdW-DF2 search for a saddle and its ends in our DFT code, with the learned potential PET-MAD choosing the steps, 2 runs (80 atoms): 403 to 1,636 s each on 16 vCPUs (Intel Xeon).", "rev-vdW-DF2 relaxation of a slab in our DFT code (64 atoms): 21 s on 16 vCPUs (AMD EPYC).", "rev-vdW-DF2 single point on a slab in our DFT code, with a search for lower electronic states, 3 runs (64 to 80 atoms): 12 to 486 s each on 16 vCPUs (AMD EPYC, Intel Xeon).", "r²SCAN+rVV10 single point on a slab in our DFT code, with a search for lower electronic states, 2 runs (64 to 80 atoms): 72 to 93 s each on 16 vCPUs (AMD EPYC).", "optB88-vdW single point on a slab in our DFT code, with a search for lower electronic states, 2 runs (64 to 80 atoms): 21 to 43 s each on 16 vCPUs (AMD EPYC).", "RPBE single point on a slab in our DFT code, with a search for lower electronic states, 2 runs (64 to 80 atoms): 18 to 27 s each on 16 vCPUs (AMD EPYC).", "searches for saddles and their ends with a learned potential, and not DFT (80 atoms): 8 s on one shared H100.", "rev-vdW-DF2 force constants of an adsorbate by finite differences in our DFT code, 3 runs (80 atoms): 285 to 472 s each on 16 vCPUs (AMD EPYC, Intel Xeon)."]}